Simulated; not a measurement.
{"formula": "LaIn6Sn", "space_group": "Cmmm", "property": "electric field gradients and quadrupole couplings", "method": {"name": "r²SCAN", "program": "dft", "known_error": "In our tests on 74 crystals, 83 quadrupole couplings of various elements lay typically 10% from the measured ones, and within 25% four times in five, though small ones can be far off."}, "notes": ["The gradients are for atoms at rest. Vzz is the tensor's principal value of largest size. A coupling is the size of eQVzz/h, for the isotope's tabulated quadrupole moment Q (Stone, IAEA, INDC(NDS)-0833, 2021). A site's number counts its element's sites in the structure's order.", "Spin–orbit coupling is left out, which can move the gradients at and beside In and Sn. In our tests it moved some heavy elements' by next to nothing, and Bi's in Bi₂Se₃ by over half.", "The remaining notes are on the crystal's structure and ground state.", "r²SCAN puts grey tin, the reference for Sn, about 0.1 eV per atom too far below white tin, the metal (against the real difference in Mehl et al., arXiv:2010.07168). So a metal's formation energy can be about 0.1 eV too high for each Sn atom, as our fit to measured intermetallics also finds, with a wide scatter. That changes its energy above the hull only where elemental Sn is a competing phase."], "caution": "Some of these results are doubtful; see the notes after them.", "values": {"sites": {"La": {"Vzz_1e21_V_per_m2": 5.94, "asymmetry": 0.01, "isotope": "139La", "quadrupole_coupling_size_MHz": 29.6, "highest_NQR_line_MHz": 6.34}, "In1": {"Vzz_1e21_V_per_m2": -8.93, "asymmetry": 0.23, "Vzz_axis": "towards a neighbouring La", "isotope": "115In", "quadrupole_coupling_size_MHz": 167, "highest_NQR_line_MHz": 27.7}, "In2": {"Vzz_1e21_V_per_m2": 9.45, "asymmetry": 0.86, "Vzz_axis": "along b", "isotope": "115In", "quadrupole_coupling_size_MHz": 176, "highest_NQR_line_MHz": 27.6}, "In3": {"Vzz_1e21_V_per_m2": -5.67, "asymmetry": 0.34, "Vzz_axis": "along c", "isotope": "115In", "quadrupole_coupling_size_MHz": 106, "highest_NQR_line_MHz": 17.5}, "Sn": {"Vzz_1e21_V_per_m2": -14.7, "asymmetry": 0.06}}}, "structure": {"cell": {"a": 6.974, "b": 11.303, "c": 5.489}, "sites": [["La", "2a", 0, 0, 0], ["In", "4e", 0.25, 0.25, 0], ["In", "4h", 0.2909, 0, 0.5], ["In", "4j", 0, 0.2173, 0.5], ["Sn", "2b", 0.5, 0, 0]], "relaxed_in": "r²SCAN", "starting_structure": "a calculated one from the Alexandria database"}, "ground_state": {"method": "r²SCAN", "program": "dft", "energy_above_hull_meV_per_atom": 76, "magnetic_order": "none"}, "notes_on_the_results": {"notes": ["By Löwdin's projections, In1's p orbital along the axis of Vzz holds 0.66 electrons, and the two across it 0.56 each on average; In2's p orbital along the axis of Vzz holds 0.55 electrons, and the two across it 0.65 each on average; In3's p orbital along the axis of Vzz holds 0.63 electrons, and the two across it 0.56 each on average. These counts move charge from anions to cations, so they compare only between sites with like neighbours, and to about 0.03 electron. In our tests an imbalance of under 0.2 electron followed the gradient poorly.", "At La and Sn, a coarser mesh of k-points may change the gradient by up to a quarter, or by 0.04 × 10²¹ V/m² where it is small.", "Where the asymmetry is near 1, Vzz's sign and axis say little."]}, "run_times": {"this_property": ["r²SCAN single point with electric field gradients, 2 runs (8 atoms): 14 s (864 k-points) and 31 s (1,920 k-points) on 16 vCPUs (Intel Xeon).", "r²SCAN single point (8 atoms, 420 k-points): 41 s on 4 vCPUs (Intel Xeon).", "Together these used 15 vCPU-minutes."]}}